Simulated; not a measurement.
{"material": "amorphous SiO₂/largely crystalline HfO₂ with an oxide layer of 75% Lu and 25% Ho", "family": "dipole layers between amorphous silica and largely crystalline hafnia", "design": {"dopant": "Ho", "codopant": "Lu", "share": 75}, "added_cations_1e14_per_cm2": {"Ho": 1.81, "Lu": 5.44}, "method": "Learned potentials made this structure. NEP89 quenched the two films, and PET-MAD relaxed them, and then, with every mass set to 25 u, melted the middle of the stack at 5000 K, held it at 3200 K for 4.5 ps, cooled it to 1400 K in 9 ps and then to 100 K, and relaxed it. r²SCAN in our DFT code at 500 eV (PAW, Γ point, dipole correction) then relaxed it for up to 12 steps, towards 0.12 eV/Å. Atoms tagged 0 stayed where the potentials put them, and those tagged 2 moved as one body. The undoped stacks' and crystalline oxides' values were calculated beforehand in our DFT code, with the same PAW files. A threshold shift is the vacuum step of a blank, which is the same stack with a layer of HfO₂, less this stack's. The learned potential is poor for open 4f shells, so it melted Y in place of Ho, and only the DFT relaxation tells the two apart. There Ho is trivalent, with its 4f electrons held in the core, so their levels are left out of the gap.", "check_against_measurements": "This method missed its check: for six elements, differences between mean shifts were 0.32 V off, where 0.25 was allowed and predicting no change gives 0.44. That supports a large change's direction, and not its size. The other quantities are unchecked. No measured shift was compared for Ho. No measured shift was compared for Lu.", "limits": "There is no silicon channel, gate metal or fixed charge, and the layer was put at the interface by hand. The potentials have no explicit long-range electrostatics. PET-MAD's energies favour large dipoles more than r²SCAN's do, so it probably exaggerates differences between layers. The slab's free faces can set its gap. The melt's height is fixed by an assumed volume for each oxide, which the added thickness mostly repeats.", "note": "This is one small glass. Its step scatters from glass to glass by 0.6 to 1.2 V, depending on the layer, so only the mean of many is a prediction. A state's shares are as our DFT code divides it among the atoms, and another division would give other shares.", "caution": "Some of these results are doubtful; see the notes after them.", "zero_of_the_shifts": "The blank only adds HfO₂ to HfO₂, which should shift nothing, yet its vacuum step lies 0.26 ± 0.05 V from that of the stack with no layer, for an unknown cause. So the zero of these shifts is unsure by about that much, and those from the blank were mostly more negative than the measured ones. This layer's mean shift is negative from the blank and positive from the stack with no layer, so the calculation doesn't show which way it moves a threshold.", "threshold_shift_of_all_cells_V": {"mean": -0.136, "standard_error": 0.077, "cells": 128, "mean_from_the_stack_with_no_layer": 0.129}, "r2SCAN": {"vacuum_step_hafnia_less_silica_eV": -1.371, "slab_gap_eV": 3.75, "highest_filled_state_shares": {"Si": 0.02, "O": 0.92, "Hf": 0.01, "Lu": 0.04, "Ho": 0.01}, "lowest_empty_state_shares": {"Si": 0.0, "O": 0.4, "Hf": 0.59, "Lu": 0.0, "Ho": 0.0}, "threshold_shift_V": -0.157, "largest_force_left_eV_per_angstrom": 0.085, "dopants": {"Ho": {"effective_coordination_number": 4.62, "oxygen_bond_angstrom": 2.197, "share_of_its_oxygens_on_Si": 0.6, "share_of_its_oxygens_on_Hf": 0.3}, "Lu": {"effective_coordination_number": 5.01, "oxygen_bond_angstrom": 2.2, "share_of_its_oxygens_on_Si": 0.64, "share_of_its_oxygens_on_Hf": 0.36}}, "Si_O_Si_bridges": 39, "oxygens_on_one_Si": 18, "O_O_bonds": 0}, "structure_from_the_learned_potentials": {"cell_angstrom": [10.5, 10.5, 29.0], "elements": "Si O O O O O O O O O Si O Si O O Si Si Si O O O O Si O O O O O Si O O Si O O O Si Si O O O O O O O O Si O Si O O Si Si Si O Si Si Si Si O O Si O O Si O O O Si O O Si O O O Hf Hf Hf O O Hf Hf O O O O Hf O O O Hf O O Hf O O O Hf O O Hf Hf Hf O Hf O O O O Hf O Hf O O O Hf Hf O O O O Hf O Hf O Hf O O O O Hf O O O O O O O Hf O O O O Hf Hf O O Lu Lu Lu Lu O O Lu O Ho O O O O O Lu Ho O O", "tags": "10111111100010110000100100100100111111000100100010111111100011001100011121121111111122221112121212122121122122222111212221212212122211211121122211111111111111111111", "positions_angstrom": [[9.454, 6.0, 15.603], [1.604, 3.578, 8.57], [8.947, 1.628, 9.646], [0.303, 3.045, 10.708], [7.15, 6.379, 12.816], [8.303, 9.64, 9.741], [9.387, 4.391, 15.326], [5.925, 4.648, 10.244], [5.115, 9.84, 10.793], [5.848, 6.997, 8.933], [1.526, 3.075, 7.037], [8.261, 9.441, 5.306], [10.33, 1.498, 10.519], [1.726, 1.472, 6.972], [8.89, 8.212, 11.983], [9.051, 8.336, 10.382], [8.939, 3.014, 5.952], [4.393, 4.19, 6.979], [9.164, 0.213, 7.429], [5.529, 4.785, 5.92], [3.537, 1.156, 9.786], [5.599, 0.946, 6.134], [9.341, 0.075, 5.811], [0.83, 0.556, 9.668], [7.541, 5.536, 7.49], [2.897, 3.779, 6.373], [4.863, 1.778, 11.936], [0.413, 10.182, 5.549], [8.28, 0.438, 8.749], [2.461, 7.312, 12.65], [4.138, 5.215, 8.212], [7.196, 8.347, 5.938], [1.632, 5.351, 10.88], [7.467, 8.584, 14.275], [2.24, 9.505, 15.105], [9.603, 1.077, 15.961], [1.228, 9.517, 9.385], [7.423, 3.346, 13.382], [1.435, 9.415, 7.789], [3.192, 10.084, 5.901], [8.231, 4.339, 5.249], [2.944, 2.99, 14.961], [5.116, 2.912, 7.675], [6.744, 0.899, 8.464], [8.452, 7.0, 9.651], [7.1, 5.345, 5.93], [7.702, 2.66, 6.976], [7.386, 6.855, 8.434], [2.708, 9.191, 10.03], [7.171, 6.848, 5.25], [1.59, 3.866, 10.185], [4.993, 5.721, 9.531], [3.345, 1.773, 11.272], [0.495, 6.115, 16.282], [4.008, 10.133, 9.638], [8.16, 7.514, 13.308], [5.392, 0.226, 12.137], [1.708, 10.411, 6.533], [7.702, 8.119, 7.467], [9.097, 1.572, 5.16], [3.726, 4.397, 14.529], [3.57, 4.898, 12.907], [4.488, 10.1, 8.13], [6.295, 1.896, 7.273], [0.147, 8.502, 10.014], [2.454, 0.821, 12.196], [5.653, 8.899, 5.956], [4.717, 10.113, 6.521], [10.487, 3.394, 6.463], [2.902, 3.264, 10.921], [2.852, 6.0, 11.811], [4.03, 6.314, 10.727], [4.699, 5.967, 23.84], [8.619, 6.443, 16.903], [5.068, 5.873, 18.49], [6.138, 9.47, 22.313], [10.279, 2.453, 18.683], [3.658, 5.905, 19.945], [6.897, 0.292, 12.629], [7.605, 0.876, 19.8], [2.503, 7.65, 19.641], [6.397, 0.585, 18.235], [8.789, 6.053, 19.994], [5.324, 4.477, 14.713], [2.257, 5.969, 23.788], [0.887, 2.469, 22.308], [9.95, 9.469, 23.839], [5.023, 0.72, 22.022], [2.814, 5.458, 15.361], [5.22, 2.451, 18.129], [8.834, 2.591, 20.093], [10.272, 7.719, 22.025], [5.16, 9.48, 18.111], [5.024, 7.718, 22.026], [9.416, 0.427, 19.199], [10.273, 4.22, 22.024], [0.039, 9.6, 18.295], [2.257, 2.47, 23.781], [6.661, 9.486, 20.202], [8.803, 4.218, 23.417], [6.14, 2.469, 22.318], [7.806, 4.278, 19.668], [9.95, 5.968, 23.839], [7.52, 7.65, 19.763], [3.708, 9.403, 19.601], [5.023, 4.218, 22.025], [2.299, 0.717, 21.826], [3.998, 4.193, 18.043], [0.888, 5.97, 22.314], [2.257, 9.473, 23.786], [3.551, 4.217, 23.414], [7.508, 2.472, 23.796], [7.551, 4.214, 21.832], [3.815, 0.843, 17.823], [2.564, 4.091, 19.596], [10.089, 6.303, 18.422], [7.551, 0.724, 21.833], [3.696, 2.414, 19.822], [7.55, 7.719, 21.832], [4.698, 9.468, 23.837], [3.551, 0.717, 23.411], [9.498, 4.334, 18.431], [6.137, 5.968, 22.315], [5.787, 2.152, 16.25], [3.552, 7.717, 23.415], [7.508, 9.472, 23.786], [9.022, 2.082, 17.097], [2.301, 4.22, 21.827], [1.207, 9.459, 20.124], [8.802, 7.718, 23.416], [9.951, 2.468, 23.837], [10.272, 0.718, 22.022], [9.199, 8.2, 18.846], [0.529, 1.775, 15.489], [4.698, 2.466, 23.84], [6.348, 2.542, 20.028], [1.186, 2.437, 20.205], [2.613, 0.71, 19.643], [7.508, 5.97, 23.788], [6.2, 7.675, 18.252], [1.113, 5.988, 19.935], [2.3, 7.718, 21.831], [0.888, 9.469, 22.312], [8.804, 0.718, 23.416], [6.56, 4.304, 17.997], [4.991, 9.418, 16.213], [2.526, 0.945, 16.001], [7.189, 3.518, 15.521], [1.086, 3.981, 15.844], [6.402, 10.163, 14.85], [8.355, 1.059, 14.9], [3.686, 7.328, 17.839], [8.416, 1.613, 12.896], [1.395, 3.657, 17.916], [2.345, 7.466, 16.078], [9.904, 10.069, 16.463], [9.376, 6.852, 14.241], [1.296, 0.79, 18.042], [10.061, 0.88, 11.952], [4.653, 9.996, 13.4], [2.624, 9.399, 13.019], [6.032, 4.685, 12.41], [6.307, 5.902, 20.155], [1.184, 7.869, 18.017]]}, "structure_after_r2SCAN": {"cell_angstrom": [10.5, 10.5, 29.0], "elements": "Si O O O O O O O O O Si O Si O O Si Si Si O O O O Si O O O O O Si O O Si O O O Si Si O O O O O O O O Si O Si O O Si Si Si O Si Si Si Si O O Si O O Si O O O Si O O Si O O O Hf Hf Hf O O Hf Hf O O O O Hf O O O Hf O O Hf O O O Hf O O Hf Hf Hf O Hf O O O O Hf O Hf O O O Hf Hf O O O O Hf O Hf O Hf O O O O Hf O O O O O O O Hf O O O O Hf Hf O O Lu Lu Lu Lu O O Lu O Ho O O O O O Lu Ho O O", "tags": "10111111100010110000100100100100111111000100100010111111100011001100011121121111111122221112121212122121122122222111212221212212122211211121122211111111111111111111", "positions_angstrom": [[9.426, 5.799, 15.192], [1.604, 3.578, 8.57], [8.893, 1.604, 9.751], [0.313, 3.032, 10.694], [6.9, 6.699, 12.698], [8.28, 9.621, 9.686], [9.448, 4.207, 14.861], [5.906, 4.658, 10.22], [5.019, 9.785, 10.737], [5.848, 6.997, 8.933], [1.526, 3.075, 7.037], [8.261, 9.441, 5.306], [10.357, 1.481, 10.555], [1.726, 1.472, 6.972], [8.843, 8.321, 11.932], [9.02, 8.335, 10.352], [8.939, 3.014, 5.952], [4.393, 4.19, 6.979], [9.164, 0.213, 7.429], [5.529, 4.785, 5.92], [3.458, 1.155, 9.705], [5.599, 0.946, 6.134], [9.341, 0.075, 5.811], [0.759, 0.539, 9.621], [7.541, 5.536, 7.49], [2.897, 3.779, 6.373], [4.856, 1.76, 11.803], [0.413, 10.182, 5.549], [8.28, 0.438, 8.749], [2.459, 7.201, 12.726], [4.138, 5.215, 8.212], [7.196, 8.347, 5.938], [1.598, 5.355, 10.879], [7.578, 8.715, 14.314], [2.081, 9.384, 14.764], [9.577, 1.012, 15.449], [1.172, 9.505, 9.364], [7.388, 3.444, 13.08], [1.435, 9.415, 7.789], [3.192, 10.084, 5.901], [8.231, 4.339, 5.249], [3.017, 2.846, 14.639], [5.116, 2.912, 7.675], [6.744, 0.899, 8.464], [8.455, 6.978, 9.643], [7.1, 5.345, 5.93], [7.702, 2.66, 6.976], [7.386, 6.855, 8.434], [2.636, 9.196, 10.053], [7.171, 6.848, 5.25], [1.579, 3.881, 10.166], [4.981, 5.734, 9.515], [3.331, 1.807, 11.186], [0.464, 5.966, 15.836], [3.933, 10.134, 9.6], [8.066, 7.653, 13.237], [5.296, 0.196, 12.054], [1.708, 10.411, 6.533], [7.702, 8.119, 7.467], [9.097, 1.572, 5.16], [3.8, 4.264, 14.363], [3.653, 4.849, 12.771], [4.488, 10.1, 8.13], [6.295, 1.896, 7.273], [0.122, 8.47, 9.989], [2.392, 0.893, 12.093], [5.653, 8.899, 5.956], [4.717, 10.113, 6.521], [10.487, 3.394, 6.463], [2.927, 3.303, 10.838], [2.86, 5.962, 11.777], [3.986, 6.36, 10.67], [4.652, 5.738, 23.318], [8.548, 6.116, 16.497], [5.025, 5.659, 17.951], [6.09, 9.241, 21.792], [10.262, 2.235, 18.21], [3.623, 5.69, 19.41], [6.805, 0.182, 12.504], [7.586, 0.62, 19.267], [2.459, 7.456, 19.137], [6.433, 0.276, 17.661], [8.748, 5.845, 19.506], [5.375, 4.41, 14.606], [2.21, 5.74, 23.267], [0.84, 2.24, 21.786], [9.902, 9.24, 23.318], [4.976, 0.491, 21.5], [2.846, 5.282, 15.181], [5.204, 2.209, 17.664], [8.789, 2.35, 19.595], [10.224, 7.49, 21.504], [5.098, 9.202, 17.675], [4.977, 7.489, 21.505], [9.413, 0.208, 18.706], [10.226, 3.991, 21.502], [-0.005, 9.408, 17.721], [2.21, 2.241, 23.26], [6.603, 9.25, 19.685], [8.756, 3.989, 22.895], [6.093, 2.24, 21.796], [7.795, 4.055, 19.164], [9.902, 5.74, 23.318], [7.494, 7.424, 19.232], [3.666, 9.191, 19.171], [4.976, 3.989, 21.504], [2.251, 0.488, 21.304], [4.019, 3.93, 17.571], [0.841, 5.741, 21.792], [2.21, 9.244, 23.265], [3.504, 3.988, 22.892], [7.461, 2.243, 23.274], [7.504, 3.986, 21.311], [3.813, 0.64, 17.407], [2.564, 3.861, 19.109], [10.079, 6.101, 17.963], [7.503, 0.496, 21.311], [3.673, 2.196, 19.371], [7.503, 7.49, 21.31], [4.651, 9.239, 23.316], [3.504, 0.488, 22.89], [9.522, 4.122, 18.013], [6.09, 5.739, 21.794], [5.797, 1.862, 15.756], [3.505, 7.488, 22.894], [7.46, 9.244, 23.265], [8.954, 1.943, 16.65], [2.254, 3.992, 21.306], [1.152, 9.247, 19.607], [8.755, 7.49, 22.894], [9.904, 2.239, 23.315], [10.224, 0.49, 21.5], [9.17, 7.995, 18.323], [0.547, 1.669, 15.103], [4.651, 2.238, 23.318], [6.313, 2.267, 19.5], [1.161, 2.204, 19.712], [2.572, 0.49, 19.165], [7.461, 5.741, 23.267], [6.187, 7.432, 17.725], [1.073, 5.798, 19.464], [2.253, 7.49, 21.31], [0.841, 9.24, 21.79], [8.756, 0.49, 22.895], [6.582, 4.017, 17.482], [4.825, 9.217, 15.805], [2.542, 0.792, 15.575], [7.319, 3.3, 15.246], [1.095, 3.827, 15.401], [6.333, 10.283, 14.742], [8.342, 1.209, 14.408], [3.67, 7.185, 17.378], [8.176, 1.697, 12.34], [1.398, 3.449, 17.459], [2.331, 7.335, 15.594], [9.79, 9.989, 15.955], [9.27, 6.736, 13.912], [1.283, 0.577, 17.547], [10.05, 0.889, 11.983], [4.497, 10.058, 13.309], [2.539, 9.367, 12.727], [6.029, 4.871, 12.354], [6.262, 5.664, 19.617], [1.163, 7.687, 17.51]]}, "notes_on_the_results": {"known_limit": "Where our DFT code holds a lanthanide's 4f shell in the core, it uses pslibrary's PAW files with an added f projector. That projector was set by agreement with VASP, so a repeat in VASP isn't wholly independent. "}, "run_times": ["melt and quench of 2 cells with the learned potential PET-MAD, 64 runs (164 atoms): 2,231 to 6,120 s each on 4 vCPUs (AMD EPYC, Intel Xeon).", "r²SCAN relaxation in our DFT code, 128 runs (164 atoms): 119 to 1,340 s each on 16 vCPUs (AMD EPYC, Intel Xeon).", "HSE06 single point in our DFT code, 4 runs (164 atoms): 562 to 1,025 s each on 16 vCPUs (AMD EPYC, Intel Xeon)."]}